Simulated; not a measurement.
{"formula": "Ni3PtTe8", "space_group": "C2/m", "property": "Bader charges", "method": {"name": "r²SCAN+rVV10, with Bader's analysis of the density", "program": "our DFT code", "known_error": "In our tests on over 100 crystals, our DFT code's and VASP's mean charges of an element differed by 0.01 e in the median, and by about 0.3 e at most, in perchlorates, where our DFT code's match a calculation with all the electrons."}, "notes": ["Sites are numbered by element in the order of the structure's list, and are given only where an element's atoms differ by 0.05 e or more.", "A Bader charge is not an oxidation state: in a salt it's usually smaller, and in an alloy it also counts how the atoms share the space.", "Our own script averages the atoms' charges, and gives any maximum of the density on a bond between two like atoms of a non-metal or metalloid to those atoms.", "Electrons between the atoms, as in an electride, count as an atom's unless the density has a maximum there.", "The values leave out spin–orbit coupling."], "caution": "The crystal's structure or ground state is in some doubt; see the notes after the results.", "values": {"mean_charges_e": {"Ni": 0.08, "Pt": -0.47, "Te": 0.03}, "charges_of_unlike_sites_e": {"Te1": -0.05, "Te2": 0.06, "Te3": 0.05}, "mean_basin_volumes_Å3": {"Ni": 12.7, "Pt": 20.6, "Te": 27.6}}, "structure": {"cell": {"a": 10.575, "b": 7.806, "c": 8.565, "beta": 127.85}, "sites": [["Ni", "2a", 0, 0, 0], ["Ni", "4f", 0.25, 0.25, 0.5], ["Pt", "2b", 0, 0.5, 0], ["Te", "4i", 0.044, 0, 0.3338], ["Te", "4i", 0.4498, 0, 0.6546], ["Te", "8j", 0.2112, 0.2422, 0.1697]], "relaxed_in": "r²SCAN+rVV10", "starting_structure": "a calculated one from the Alexandria database"}, "ground_state": {"method": "r²SCAN+rVV10", "program": "our DFT code", "energy_above_hull_meV_per_atom": 9, "magnetic_order": "none", "kind_of_order_is_decided_in_this_method": false}, "notes_on_the_results": {"notes": ["The remaining notes are on the crystal's structure and ground state.", "The magnetic order is undecided, since the lowest states are too close to rank with confidence."]}, "run_times": {"this_property": ["Our DFT code, r²SCAN+rVV10 single point with Bader charges (12 atoms, 336 k-points): 33 s on 16 vCPUs (Intel Xeon)."]}}